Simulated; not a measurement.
{"molecule": "c-C4H6F2", "what": "The cross section and rate for the ionisation of 1,1-difluorocyclobutane by electrons, with its polarisability, in the gas", "formula": "C4H6F2", "smiles": "FC1(F)CCC1", "about": "Each species is calculated as one molecule in vacuum, in its lowest form found. Molecules are chosen to fill series, and some have never been made.", "series": ["The ions of fluorocyclobutanes, in the gas"], "method": {"structure": "The lowest form found of the neutral, a singlet, from starts that the learned potential OrbMol-v2 proposed. It was relaxed in ωB97X-D3(BJ), in PySCF.", "cross_section": "The binary-encounter-Bethe (BEB) model of Kim and Rudd (Phys. Rev. A 50, 3954), a formula with no fitted constant, on the binding and kinetic energies of Hartree–Fock orbitals from PySCF 2.15.1. Those are in def2-TZVP. The level with the largest share (93%) of the orbital that ωB97X-D3(BJ)'s ion lacks is moved to ωB97M-V's vertical ionisation energy, as is any that lies above that, and the others keep Hartree–Fock's energies, which are often too deep. The rates depend strongly on those levels, so they're rougher than the peak. It's the total over all the ions that a collision gives, but leaves out excitation followed by autoionisation. Orbitals of like energies are listed together.", "on_G₀W₀'s_levels": "The same sum, on ωB97X-D3(BJ)'s orbitals in that basis, with their binding energies from PySCF's G₀W₀ (density-fitted, by analytic continuation), and with no level moved. Each estimates a band of the photoelectron spectrum, without spin–orbit coupling, though beyond about 20 eV a real band often breaks up into satellites. Levels that DFT puts deeper than 40 eV only keep DFT's energies, and are marked so. A level's make-up is Löwdin's, in the free atoms' orbitals.", "dipole_and_polarisability": "ωB97M-V without its VV10 term, in PySCF, with all electrons in x2c-TZVPPall and diffuse functions. The polarisability is the electronic part alone, from the dipole in small static fields."}, "checks_against_measurements": ["On 13 measured peak cross sections of main-group molecules (etchants, CO2 and halides of Si, Ga, Ge and Sn), BEB on Hartree–Fock's levels is off by a mean of 1.54 Å² (20.6%), and it misses the limits that were set beforehand (20% in values, 50% in their differences, and 85% of those with the right sign). Its mean signed error is -9.8%, and its largest is 3.71 Å². Its differences between related molecules are 38% off, and 10 of the 11 that are clearly not zero have the right sign. On those 13, BEB on G₀W₀'s levels is off by 22.7%, and misses the limits too. On 7 more (alcohols, oxides of nitrogen and C2H2), which are too few to judge, the two are off by 12.5% and 20.6%, or 16.1% and 19.5% with a rough value for SiMe4.", "The rates, and the cross sections away from the peak, aren't checked.", "On 240 measured photoelectron bands up to 20 eV, of 50 small closed-shell molecules with no metal (matched in order), G₀W₀ is off by a mean of 0.24 eV (1.6%) and at most 1.0 eV, which passes the limit of 3% that was set beforehand. On 58 measured first bands of closed shells, many with heavy atoms, G₀W₀ is off by a mean of 0.15 eV (1.3%) and at most 0.5 eV, which passes the limit of 3% that was set beforehand. Radicals' aren't checked.", "On 16 measured polarisabilities (of hydrides, halides, three metallocenes and OsO4), ωB97M-V is off by a mean of 0.31 Å³ (3.6%), which passes the limit of 6% that was set beforehand, as do its trends. Its mean signed error is -2.2%, and its largest is 0.93 Å³. Its differences between related molecules are 11% off, and 23 of the 23 that are clearly not zero have the right sign."], "vertical_ionisation_energy_eV": {"ωB97M-V": 11.3, "PBE0-D3(BJ)": 11.13, "r²SCAN-D4": 10.85, "B2GP-PLYP-D3(BJ)": 11.38, "CCSD(T)": 11.56}, "Hartree–Fock_orbitals_[binding_eV,kinetic_eV,electrons]": [[12.6, 46.6, 2, "moved to the ionisation energy"], [13.4, 47.8, 2], [13.5, 42.6, 2], [13.7, 31.1, 2], [15.3, 32.9, 2], [16.7, 82.8, 2], [17.4, 49.0, 2], [17.9, 50.9, 2], [17.9, 82.6, 2], [19.5, 67.2, 2], [19.7, 51.6, 2], [20.6, 68.3, 2], [22.0, 54.4, 2], [24.9, 56.1, 2], [25.6, 37.0, 2], [31.4, 39.7, 2], [43.2, 105.6, 2], [44.8, 95.3, 2], [307.0, 436.0, 8], [715.6, 1013.3, 4]], "BEB_cross_section_Å²": {"12 eV": 0.054, "15 eV": 0.537, "20 eV": 2.15, "30 eV": 5.49, "50 eV": 8.91, "70 eV": 10.1, "100 eV": 10.3, "200 eV": 8.83, "500 eV": 5.49, "1000 eV": 3.41}, "its_peak": {"eV": 92, "Å²": 10.4}, "BEB_rate_coefficient_for_Maxwellian_electrons_m³_per_s": {"kT = 2 eV": {"value": 7.8e-17, "with_the_methods'_highest_and_lowest_ionisation_energies": [7.2e-17, 9.1e-17]}, "kT = 3 eV": {"value": 9e-16, "with_the_methods'_highest_and_lowest_ionisation_energies": [8.6e-16, 9.8e-16]}, "kT = 5 eV": {"value": 7.9e-15, "with_the_methods'_highest_and_lowest_ionisation_energies": [7.7e-15, 8.3e-15]}, "kT = 10 eV": {"value": 5.3e-14, "with_the_methods'_highest_and_lowest_ionisation_energies": [5.2e-14, 5.4e-14]}}, "on_G₀W₀'s_levels": {"G₀W₀_levels_[binding_eV,kinetic_eV,electrons,make-up]": [[11.7, 57.4, 2, "56% C 2p, 29% F 2p"], [12.6, 41.3, 2, "80% C 2p"], [12.6, 53.0, 2, "61% C 2p, 21% F 2p"], [13.0, 35.0, 2, "48% C 2p, 43% H 1s"], [14.3, 52.7, 2, "37% F 2p, 37% C 2p"], [14.6, 88.6, 2, "92% F 2p"], [15.7, 65.7, 4, "66% F 2p, 22% C 2p"], [16.5, 40.2, 2, "52% C 2p, 23% F 2p"], [17.3, 59.4, 2, "54% F 2p, 37% C 2p"], [17.9, 41.5, 2, "43% C 2p, 24% H 1s"], [18.8, 65.0, 2, "57% F 2p, 27% C 2p"], [19.9, 56.1, 2, "35% F 2p, 20% C 2p"], [22.2, 56.7, 2, "36% C 2s, 23% F 2p"], [22.7, 37.5, 2, "45% C 2s, 27% C 2p"], [27.2, 40.7, 2, "55% C 2s, 26% C 2p"], [37.1, 106.1, 2, "83% F 2s"], [38.9, 93.8, 2, "73% F 2s"], [280.9, 435.5, 8, "99% C 1s", "DFT's"], [673.8, 1012.8, 4, "100% F 1s", "DFT's"]], "BEB_cross_section_Å²": {"12 eV": 0.0181, "15 eV": 0.678, "20 eV": 2.71, "30 eV": 6.51, "50 eV": 10.2, "70 eV": 11.4, "100 eV": 11.6, "200 eV": 9.84, "500 eV": 6.09, "1000 eV": 3.77}, "its_peak": {"eV": 90, "Å²": 11.7}, "BEB_rate_coefficient_for_Maxwellian_electrons_m³_per_s": {"kT = 2 eV": 9.4e-17, "kT = 3 eV": 1.1e-15, "kT = 5 eV": 9.6e-15, "kT = 10 eV": 6.3e-14}, "agreement": "Its first level, at 11.70 eV, is 4% above ωB97M-V's vertical ionisation energy. Its peak is 13% above that on Hartree–Fock's levels, and its rate at kT = 3 eV is 22% above theirs."}, "in_ωB97M-V": {"dipole_moment_D": 2.52, "mean_polarisability_Å³": 7.25}, "atoms_in_ωB97X-D3(BJ)_Å": "F 0.000 0.000 0.000; C -0.505 -1.087 0.659; F 0.558 -1.731 1.212; C -1.441 -1.915 -0.221; C -2.629 -1.215 0.493; C -1.655 -0.716 1.595; H -1.365 -2.974 0.028; H -1.327 -1.771 -1.295; H -3.440 -1.862 0.825; H -3.040 -0.396 -0.096; H -1.702 0.332 1.890; H -1.653 -1.356 2.477", "run_times": ["ωB97X-D3(BJ) relaxations of a neutral species, with its vibrations, and its single points in four functionals and with spin–orbit coupling, and its ions at that structure, its Hartree–Fock orbitals and its dipole in small fields, in PySCF (12 atoms): 578 s on 4 vCPUs (AMD EPYC).", "ωB97X-D3(BJ) single points of a neutral and its cation, with the neutral's Hartree–Fock orbitals and G0W0 levels, in PySCF (12 atoms): 37 s on 4 vCPUs (AMD EPYC)."]}